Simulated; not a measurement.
{"formula": "SrMgGa2Si", "space_group": "Imm2", "property": "electric field gradients and quadrupole couplings", "method": {"name": "r²SCAN", "program": "dft", "known_error": "In our tests on 74 crystals, 83 quadrupole couplings of various elements lay typically 10% from the measured ones, and within 25% four times in five, though small ones can be far off."}, "notes": ["The gradients are for atoms at rest. Vzz is the tensor's principal value of largest size. A coupling is the size of eQVzz/h, for the isotope's tabulated quadrupole moment Q (Stone, IAEA, INDC(NDS)-0833, 2021). A site's number counts its element's sites in the structure's order."], "caution": "Some of these results are doubtful; see the notes after them.", "structure": {"cell": {"a": 4.423, "b": 4.439, "c": 10.973}, "sites": [["Sr", "2a", 0, 0, 0], ["Mg", "2b", 0, 0.5, 0.2456], ["Ga", "2a", 0, 0, 0.3834], ["Ga", "2b", 0, 0.5, 0.749], ["Si", "2a", 0, 0, 0.6074]], "relaxed_in": "r²SCAN", "starting_structure": "a calculated one from the Alexandria database"}, "values": {"sites": {"Sr": {"Vzz_1e21_V_per_m2": 3.4, "asymmetry": 0.3, "isotope": "87Sr", "quadrupole_coupling_size_MHz": 25.1, "highest_NQR_line_MHz": 4.15}, "Mg": {"Vzz_1e21_V_per_m2": -1.09, "asymmetry": 0.08, "isotope": "25Mg", "quadrupole_coupling_size_MHz": 5.26, "highest_NQR_line_MHz": 1.57}, "Ga1": {"Vzz_1e21_V_per_m2": -5.91, "asymmetry": 0.43, "Vzz_axis": "along b", "isotope": "69Ga", "quadrupole_coupling_size_MHz": 24.4, "highest_NQR_line_MHz": 12.6}, "Ga2": {"Vzz_1e21_V_per_m2": 3.45, "asymmetry": 0.25, "Vzz_axis": "along b", "isotope": "69Ga", "quadrupole_coupling_size_MHz": 14.3, "highest_NQR_line_MHz": 7.2}, "Si": {"Vzz_1e21_V_per_m2": -4.86, "asymmetry": 0.35}}}, "ground_state": {"method": "r²SCAN", "program": "dft", "energy_above_hull_meV_per_atom": 62, "magnetic_order": "none"}, "notes_on_the_results": {"notes": ["By Löwdin's projections, Ga1's p orbital along the axis of Vzz holds 1.10 electrons, and the two across it 0.77 each on average; Ga2's p orbital along the axis of Vzz holds 0.73 electrons, and the two across it 0.78 each on average. These counts move charge from anions to cations, so they compare only between sites with like neighbours, and to about 0.03 electron. In our tests such counts followed large changes of a gradient, but not always those of about 10%.", "At Sr, Mg and Si, a coarser mesh of k-points may change the gradient by up to a quarter, or by 0.04 × 10²¹ V/m² where it is small."]}, "run_times": {"this_property": ["r²SCAN single point with electric field gradients (5 atoms, 3,840 k-points): 20 s on 16 vCPUs (AMD EPYC).", "r²SCAN single point with electric field gradients (5 atoms, 1,600 k-points): 28 s on 4 vCPUs (AMD EPYC).", "r²SCAN single point (5 atoms, 864 k-points): 24 s on 4 vCPUs (AMD EPYC).", "Together these used 8.8 vCPU-minutes."]}}